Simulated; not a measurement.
{"material": "amorphous SiO₂/largely crystalline HfO₂ with an oxide layer of 50% C and 50% Y", "family": "dipole layers between amorphous silica and largely crystalline hafnia", "design": {"dopant": "Y", "codopant": "C", "share": 50}, "added_cations_1e14_per_cm2": {"C": 3.63, "Y": 3.63}, "method": "Learned potentials made this structure. NEP89 quenched the two films, and PET-MAD relaxed them, and then, with every mass set to 25 u, melted the middle of the stack at 5000 K, held it at 3200 K for 4.5 ps, cooled it to 1400 K in 9 ps and then to 100 K, and relaxed it. r²SCAN at 500 eV (PAW, Γ point, dipole correction) then relaxed it for up to 12 steps, towards 0.12 eV/Å. Atoms tagged 0 stayed where the potentials put them, and those tagged 2 moved as one body. The undoped stacks' and crystalline oxides' values were calculated beforehand in the DFT code, with the same PAW files. A threshold shift is the vacuum step of a blank, which is the same stack with a layer of HfO₂, less this stack's. In trials with C alone, no chain of bonds joined the silica to the hafnia in 12 of 16 cells. The shift of such a cell is that of two separate faces with the oxide between them, and not of a bonded gate stack. About half of the carbon was free CO₂.", "check_against_measurements": "This method missed its check: for six elements, differences between mean shifts were 0.32 V off, where 0.25 was allowed and predicting no change gives 0.44. That supports a large change's direction, and not its size. The other quantities are unchecked. No measured shift was compared for C. Measured with Y alone, in other stacks: −0.14 V for 0.1 nm of its oxide, and −0.22 V for 0.7 nm (Zheng et al., IEEE Transactions on Electron Devices, 2022).", "limits": "There is no silicon channel, gate metal or fixed charge, and the layer was put at the interface by hand. The potentials have no explicit long-range electrostatics. PET-MAD's energies favour large dipoles more than r²SCAN's do, so it probably exaggerates differences between layers. The slab's free faces can set its gap. The melt's height is fixed by an assumed volume for each oxide, which the added thickness mostly repeats.", "note": "This is one small glass. Its step scatters from glass to glass by 0.6 to 1.2 V, depending on the layer, so only the mean of many is a prediction. A state's shares are as the DFT code divides it among the atoms, and another division would give other shares.", "zero_of_the_shifts": "The blank only adds HfO₂ to HfO₂, which should shift nothing, yet its vacuum step lies 0.26 ± 0.05 V from that of the stack with no layer, for an unknown cause. So the zero of these shifts is unsure by about that much, and those from the blank were mostly more negative than the measured ones.", "threshold_shift_of_all_cells_V": {"mean": -0.481, "standard_error": 0.088, "cells": 124, "mean_from_the_stack_with_no_layer": -0.215}, "r2SCAN": {"vacuum_step_hafnia_less_silica_eV": -1.168, "slab_gap_eV": 4.209, "highest_filled_state_shares": {"O": 0.95, "Si": 0.0, "Hf": 0.04, "Y": 0.0, "C": 0.0}, "lowest_empty_state_shares": {"O": 0.39, "Si": 0.0, "Hf": 0.59, "Y": 0.0, "C": 0.02}, "threshold_shift_V": 0.202, "largest_force_left_eV_per_angstrom": 0.115, "dopants": {"C": {"effective_coordination_number": 2.8, "oxygen_bond_angstrom": 1.273, "share_of_its_oxygens_on_Si": 0.08, "share_of_its_oxygens_on_Hf": 0.5}, "Y": {"effective_coordination_number": 5.59, "oxygen_bond_angstrom": 2.263, "share_of_its_oxygens_on_Si": 0.4, "share_of_its_oxygens_on_Hf": 0.55}}, "Si_O_Si_bridges": 43, "oxygens_on_one_Si": 10, "O_O_bonds": 0}, "HSE06_on_that_structure": {"vacuum_step_hafnia_less_silica_eV": -1.26, "slab_gap_eV": 5.281}, "structure_from_the_learned_potentials": {"cell_angstrom": [10.5, 10.5, 30.0], "elements": "O Si Si Si O O O Si O O O O O O O Si O O Si Si O O Si O O Si O O Si O Si O Si O Si O O O Si O O O O O Si Si O O O Si O O O O Si O O Si O O O O O Si O Si O Si Si Si O O O O Hf O O O Hf Hf O Hf O Hf Hf O O Hf O O O O Hf O O O O Hf Hf O O O Hf O O Hf O O O O Hf O Hf Hf O O Hf Hf Hf O O O O O O O O O Hf O O Hf Hf Hf Hf O O O O Hf O O O O Y Y C O Y O O Y O O C O O O O O C O O C O O", "tags": "0001010110010101001110110111000101111000000100001001010101111010110001011212121111122222121211121222222211212221121212112122121111212212112221111111111111111111111111", "positions_angstrom": [[7.743, 0.365, 5.662], [9.655, 6.299, 8.28], [7.18, 1.645, 6.537], [8.47, 5.727, 11.024], [1.966, 5.513, 5.864], [2.405, 3.365, 9.758], [10.245, 7.582, 7.495], [2.146, 9.665, 10.407], [2.456, 0.763, 10.744], [6.762, 8.245, 5.467], [7.498, 1.3, 8.115], [7.295, 10.162, 10.211], [8.402, 5.485, 7.63], [3.637, 5.43, 17.386], [0.429, 5.288, 8.202], [7.66, 0.286, 11.687], [3.124, 0.401, 6.888], [3.268, 7.054, 7.626], [10.461, 9.548, 12.369], [3.242, 5.034, 13.092], [6.868, 5.571, 10.888], [9.973, 4.476, 5.91], [5.351, 5.975, 11.238], [2.741, 6.567, 12.689], [5.882, 6.712, 7.454], [9.538, 6.947, 13.674], [5.195, 7.373, 12.051], [3.656, 8.84, 13.725], [1.796, 0.036, 7.758], [5.55, 1.588, 6.337], [4.544, 6.226, 8.213], [0.623, 9.34, 10.909], [3.195, 3.532, 8.304], [9.173, 6.554, 9.805], [9.507, 2.804, 11.739], [8.268, 1.794, 11.48], [9.127, 4.26, 11.14], [1.057, 1.199, 8.652], [6.973, 10.341, 8.664], [4.412, 6.795, 5.328], [4.245, 4.676, 7.83], [9.366, 8.758, 5.476], [4.045, 2.17, 8.413], [4.568, 4.841, 12.122], [7.913, 9.271, 6.056], [8.308, 4.665, 6.232], [7.144, 5.593, 5.429], [2.264, 9.379, 8.803], [2.162, 3.847, 12.976], [2.872, 6.86, 6.048], [5.365, 10.351, 8.306], [4.627, 6.266, 9.808], [7.734, 9.245, 7.705], [3.17, 8.714, 11.158], [6.051, 6.814, 5.843], [0.361, 2.237, 11.001], [7.751, 3.126, 6.206], [3.702, 7.881, 12.437], [8.91, 9.889, 12.269], [0.906, 0.011, 13.257], [0.093, 8.159, 13.294], [1.903, 3.441, 7.292], [8.704, 6.603, 12.362], [0.908, 4.65, 6.769], [10.306, 5.773, 14.36], [2.731, 5.578, 15.992], [0.64, 10.018, 6.787], [0.274, 8.526, 6.296], [4.538, 0.976, 7.455], [1.592, 1.963, 10.0], [1.712, 7.989, 5.658], [6.425, 0.187, 12.67], [1.621, 4.457, 16.491], [2.23, 5.856, 22.851], [10.154, 2.331, 20.444], [10.203, 2.36, 22.644], [6.119, 7.55, 21.066], [2.231, 9.356, 22.854], [7.652, 0.737, 19.255], [2.117, 4.287, 18.565], [6.191, 4.099, 21.058], [7.19, 5.805, 20.474], [10.274, 9.533, 16.017], [3.696, 9.355, 24.251], [6.361, 0.612, 23.149], [7.476, 2.363, 22.852], [4.948, 5.861, 22.667], [6.361, 7.61, 23.15], [6.302, 2.122, 18.91], [4.991, 0.609, 24.624], [9.581, 9.61, 18.655], [7.807, 4.112, 24.668], [9.688, 9.054, 20.602], [1.07, 2.493, 18.691], [0.98, 1.998, 15.401], [7.473, 9.361, 22.854], [8.982, 0.537, 20.829], [3.696, 2.354, 24.251], [8.953, 2.36, 24.232], [10.245, 7.61, 24.599], [7.805, 0.613, 24.667], [10.202, 5.859, 22.644], [3.695, 5.855, 24.249], [4.948, 9.36, 22.668], [9.245, 6.923, 17.55], [5.357, 9.349, 20.439], [2.548, 7.604, 24.668], [1.064, 0.827, 20.819], [2.548, 4.105, 24.667], [4.992, 7.606, 24.625], [1.116, 0.605, 23.132], [8.014, 0.371, 16.99], [10.436, 5.867, 20.577], [1.116, 4.105, 23.129], [4.088, 8.485, 19.176], [2.548, 0.605, 24.672], [1.688, 1.932, 13.535], [8.953, 5.859, 24.232], [2.519, 1.143, 19.429], [9.161, 2.021, 18.756], [10.247, 4.107, 24.6], [0.281, 5.644, 18.494], [10.244, 0.61, 24.6], [4.992, 4.109, 24.626], [8.778, 7.262, 20.482], [4.949, 2.362, 22.668], [6.612, 1.294, 15.496], [2.705, 5.731, 19.792], [4.261, 6.577, 18.937], [0.747, 7.756, 20.95], [2.231, 2.354, 22.854], [8.753, 8.804, 16.95], [1.116, 7.606, 23.13], [8.952, 9.359, 24.232], [5.214, 2.394, 20.472], [7.475, 5.86, 22.853], [9.305, 4.766, 17.062], [8.857, 4.628, 20.341], [7.806, 7.61, 24.666], [6.361, 4.111, 23.15], [10.201, 9.36, 22.644], [8.656, 2.149, 15.867], [4.005, 0.536, 20.501], [3.466, 2.986, 19.507], [10.398, 1.056, 17.119], [1.69, 8.839, 14.929], [7.705, 1.318, 16.06], [9.996, 2.843, 13.267], [5.035, 0.092, 14.269], [6.844, 9.415, 19.1], [6.376, 0.676, 21.03], [10.197, 3.841, 15.204], [0.872, 4.044, 20.901], [1.911, 10.438, 17.754], [9.75, 5.751, 17.653], [6.883, 8.543, 15.94], [6.435, 6.892, 14.451], [2.154, 7.06, 15.919], [6.095, 5.91, 18.89], [8.545, 7.669, 14.845], [7.156, 7.644, 15.028], [3.588, 5.134, 14.698], [3.838, 0.98, 17.653], [3.069, 0.158, 17.105], [3.306, 10.047, 16.034], [3.479, 1.394, 13.853]]}, "structure_after_r2SCAN": {"cell_angstrom": [10.5, 10.5, 30.0], "elements": "O Si Si Si O O O Si O O O O O O O Si O O Si Si O O Si O O Si O O Si O Si O Si O Si O O O Si O O O O O Si Si O O O Si O O O O Si O O Si O O O O O Si O Si O Si Si Si O O O O Hf O O O Hf Hf O Hf O Hf Hf O O Hf O O O O Hf O O O O Hf Hf O O O Hf O O Hf O O O O Hf O Hf Hf O O Hf Hf Hf O O O O O O O O O Hf O O Hf Hf Hf Hf O O O O Hf O O O O Y Y C O Y O O Y O O C O O O O O C O O C O O", "tags": "0001010110010101001110110111000101111000000100001001010101111010110001011212121111122222121211121222222211212221121212112122121111212212112221111111111111111111111111", "positions_angstrom": [[7.743, 0.365, 5.662], [9.655, 6.299, 8.28], [7.18, 1.645, 6.537], [8.537, 5.808, 11.062], [1.966, 5.513, 5.864], [2.416, 3.385, 9.753], [10.245, 7.582, 7.495], [2.237, 9.692, 10.399], [2.516, 0.801, 10.705], [6.762, 8.245, 5.467], [7.498, 1.3, 8.115], [7.351, 10.226, 10.208], [8.402, 5.485, 7.63], [3.976, 5.791, 17.27], [0.429, 5.288, 8.202], [7.757, 0.38, 11.661], [3.124, 0.401, 6.888], [3.268, 7.054, 7.626], [10.569, 9.644, 12.362], [3.362, 5.156, 13.074], [6.948, 5.586, 10.878], [9.973, 4.476, 5.91], [5.437, 6.017, 11.206], [2.884, 6.696, 12.68], [5.882, 6.712, 7.454], [9.578, 7.1, 13.662], [5.341, 7.414, 12.028], [3.851, 8.978, 13.68], [1.796, 0.036, 7.758], [5.55, 1.588, 6.337], [4.544, 6.226, 8.213], [0.734, 9.35, 10.924], [3.195, 3.532, 8.304], [9.213, 6.587, 9.804], [9.595, 2.885, 11.791], [8.338, 1.904, 11.484], [9.238, 4.368, 11.243], [1.057, 1.199, 8.652], [6.973, 10.341, 8.664], [4.412, 6.795, 5.328], [4.245, 4.676, 7.83], [9.366, 8.758, 5.476], [4.045, 2.17, 8.413], [4.631, 4.885, 12.065], [7.913, 9.271, 6.056], [8.308, 4.665, 6.232], [7.144, 5.593, 5.429], [2.264, 9.379, 8.803], [2.231, 4.008, 13.036], [2.872, 6.86, 6.048], [5.365, 10.351, 8.306], [4.677, 6.306, 9.799], [7.734, 9.245, 7.705], [3.33, 8.798, 11.121], [6.051, 6.814, 5.843], [0.42, 2.278, 11.017], [7.751, 3.126, 6.206], [3.873, 7.991, 12.414], [9.033, 10.022, 12.23], [1.048, 0.109, 13.214], [0.172, 8.28, 13.301], [1.903, 3.441, 7.292], [8.717, 6.768, 12.356], [0.908, 4.65, 6.769], [10.34, 5.896, 14.295], [3.008, 5.746, 15.929], [0.64, 10.018, 6.787], [0.274, 8.526, 6.296], [4.538, 0.976, 7.455], [1.612, 1.976, 9.982], [1.712, 7.989, 5.658], [6.54, 0.254, 12.662], [1.99, 4.592, 16.512], [2.786, 6.26, 22.772], [10.677, 2.651, 20.355], [10.759, 2.765, 22.565], [6.666, 7.982, 21.006], [2.787, 9.761, 22.775], [8.107, 1.104, 19.199], [2.538, 4.591, 18.588], [6.707, 4.493, 20.972], [7.643, 6.224, 20.377], [10.518, 9.73, 15.999], [4.252, 9.759, 24.172], [6.917, 1.016, 23.07], [8.032, 2.768, 22.773], [5.504, 6.266, 22.588], [6.917, 8.014, 23.071], [6.765, 2.494, 18.824], [5.547, 1.013, 24.545], [9.966, 9.988, 18.604], [8.363, 4.516, 24.589], [10.236, 9.464, 20.549], [1.543, 2.748, 18.665], [1.258, 2.133, 15.345], [8.029, 9.766, 22.775], [9.482, 0.927, 20.778], [4.252, 2.759, 24.172], [9.509, 2.765, 24.153], [10.801, 8.015, 24.52], [8.361, 1.018, 24.588], [10.758, 6.264, 22.565], [4.251, 6.26, 24.17], [5.504, 9.765, 22.589], [9.588, 7.208, 17.561], [5.824, 9.718, 20.362], [3.104, 8.009, 24.589], [1.58, 1.141, 20.767], [3.104, 4.51, 24.588], [5.548, 8.011, 24.546], [1.672, 1.01, 23.053], [8.356, 0.659, 16.94], [10.905, 6.292, 20.499], [1.672, 4.51, 23.05], [4.509, 8.86, 19.157], [3.104, 1.009, 24.593], [1.839, 2.034, 13.463], [9.509, 6.264, 24.153], [3.027, 1.429, 19.338], [9.616, 2.375, 18.692], [10.803, 4.511, 24.521], [0.77, 6.049, 18.423], [10.8, 1.014, 24.521], [5.548, 4.513, 24.546], [9.281, 7.706, 20.446], [5.505, 2.766, 22.589], [6.962, 1.461, 15.37], [3.274, 6.053, 19.744], [4.673, 6.962, 18.752], [1.285, 8.158, 20.858], [2.787, 2.758, 22.774], [9.004, 9.076, 17.01], [1.672, 8.011, 23.05], [9.508, 9.764, 24.153], [5.703, 2.79, 20.392], [8.031, 6.265, 22.774], [9.78, 5.06, 17.072], [9.324, 5.098, 20.235], [8.362, 8.014, 24.587], [6.917, 4.515, 23.071], [10.757, 9.764, 22.565], [8.922, 2.469, 15.86], [4.508, 0.93, 20.462], [3.954, 3.287, 19.384], [10.756, 1.257, 17.091], [1.861, 8.984, 14.859], [8.021, 1.577, 15.99], [10.139, 2.9, 13.297], [5.214, 0.256, 14.282], [7.284, 9.776, 18.987], [6.885, 1.067, 20.948], [10.496, 4.026, 15.189], [1.371, 4.438, 20.731], [2.246, 10.648, 17.766], [10.189, 6.073, 17.635], [7.091, 8.719, 16.105], [6.53, 7.09, 14.635], [2.296, 7.16, 15.757], [6.511, 6.324, 18.81], [8.663, 7.877, 14.852], [7.303, 7.833, 15.162], [3.842, 5.258, 14.637], [4.232, 1.062, 17.537], [3.374, 0.263, 17.069], [3.532, 10.099, 16.013], [3.632, 1.485, 13.763]]}, "run_times": ["melt and quench of 2 cells with the learned potential PET-MAD, 64 runs (166 atoms): 2,106 to 6,745 s each on 4 vCPUs (AMD EPYC, Intel Xeon).", "r²SCAN relaxation, 125 runs (166 atoms): 161 to 999 s each on 16 vCPUs (AMD EPYC, Intel Xeon).", "HSE06 single point, 4 runs (166 atoms): 435 to 1,223 s each on 16 vCPUs (AMD EPYC, Intel Xeon)."]}